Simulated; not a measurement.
{"formula": "Ca8PtAg2", "space_group": "C2/m", "property": "Bader charges", "method": {"name": "r²SCAN, with Bader's analysis of the density", "program": "our DFT code", "known_error": "In our tests on over 100 crystals, our DFT code's and VASP's mean charges of an element differed by 0.01 e in the median, and by about 0.3 e at most, in perchlorates, where our DFT code's match a calculation with all the electrons."}, "notes": ["Sites are numbered by element in the order of the structure's list, and are given only where an element's atoms differ by 0.05 e or more.", "A Bader charge is not an oxidation state: in a salt it's usually smaller, and in an alloy it also counts how the atoms share the space.", "Our own script averages the atoms' charges, and gives any maximum of the density on a bond between two like atoms of a non-metal or metalloid to those atoms.", "Electrons between the atoms, as in an electride, count as an atom's unless the density has a maximum there.", "The values leave out spin–orbit coupling."], "structure": {"cell": {"a": 18.969, "b": 5.197, "c": 7.173, "beta": 106.06}, "sites": [["Ca", "4i", 0.0888, 0, 0.4191], ["Ca", "4i", 0.1565, 0, 0.9645], ["Ca", "4i", 0.2893, 0, 0.6845], ["Ca", "4i", 0.4691, 0, 0.1955], ["Pt", "2a", 0, 0, 0], ["Ag", "4i", 0.3138, 0, 0.2797]], "relaxed_in": "r²SCAN", "starting_structure": "a calculated one from the Alexandria database"}, "values": {"mean_charges_e": {"Ca": 1.14, "Pt": -3.57, "Ag": -2.76}, "charges_of_unlike_sites_e": {"Ca1": 1.03, "Ca2": 1.21, "Ca3": 1.14, "Ca4": 1.17}, "mean_basin_volumes_Å3": {"Ca": 19.7, "Pt": 64.0, "Ag": 59.2}}, "ground_state": {"method": "r²SCAN", "program": "our DFT code", "energy_above_hull_meV_per_atom": 62, "magnetic_order": "none"}, "run_times": {"this_property": ["Our DFT code, r²SCAN single point with Bader charges (11 atoms, 280 k-points): 17 s on 16 vCPUs (AMD EPYC)."]}}